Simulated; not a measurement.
{"formula": "Cs2OsP2", "space_group": "Ibam", "property": "electric field gradients and quadrupole couplings", "method": {"name": "r²SCAN+rVV10", "program": "dft", "known_error": "These runs use's own PAW data, which differ from the ground state's."}, "notes": ["The gradients are for atoms at rest. Vzz is the tensor's principal value of largest size. A coupling is the size of eQVzz/h, for the isotope's tabulated quadrupole moment Q (Stone, IAEA, INDC(NDS)-0833, 2021).", "Spin–orbit coupling is left out, which can move the gradients at and beside Os. In our tests it moved some heavy elements' by next to nothing, and Bi's in Bi₂Se₃ by over half.", "We haven't compared a gradient at Os with measurement, so the known error doesn't cover it."], "caution": "Some of these results are doubtful; see the notes after them.", "values": {"sites": {"Cs": {"Vzz_1e21_V_per_m2": -8.06, "asymmetry": 0.6, "isotope": "133Cs", "quadrupole_coupling_size_MHz": 0.668, "highest_NQR_line_MHz": 0.138}, "Os": {"Vzz_1e21_V_per_m2": -6.3, "asymmetry": 0.7, "Vzz_axis": "along c", "isotope": "189Os", "quadrupole_coupling_size_MHz": 131, "highest_NQR_line_MHz": 70.6}, "P": {"Vzz_1e21_V_per_m2": -3.73, "asymmetry": 0.6}}}, "structure": {"cell": {"a": 7.746, "b": 13.919, "c": 5.934}, "sites": [["Cs", "8j", 0.1524, 0.3456, 0], ["Os", "4a", 0, 0, 0.25], ["P", "8j", 0.1592, 0.087, 0]], "relaxed_in": "r²SCAN+rVV10", "starting_structure": "a guess, made by putting other elements into another crystal's structure, and relaxing or resizing it with learned potentials"}, "ground_state": {"method": "r²SCAN+rVV10", "program": "dft", "energy_above_hull_meV_per_atom": 64, "magnetic_order": "none"}, "notes_on_the_results": {"notes": ["By Löwdin's projections in the DFT code, Os's d orbitals hold 7.01 electrons, and dxy + dx²−y² − (dxz + dyz)/2 − dz² is +0.15, with z along the axis of Vzz. These counts move charge from anions to cations, so they compare only between sites with like neighbours, and to about 0.03 electron. A positive imbalance makes Vzz more positive, but uneven p orbitals, which aren't counted, often outweigh it.", "At Cs and P, a coarser mesh of k-points may change the gradient by up to a quarter, or by 0.04 × 10²¹ V/m² where it is small."]}, "run_times": {"this_property": ["r²SCAN+rVV10 single point with electric field gradients (10 atoms, 1,176 k-points): 85 s on 4 vCPUs (Intel Xeon).", "r²SCAN+rVV10 single point with electric field gradients on a coarser k-mesh as a check (10 atoms, 648 k-points): 89 s on 4 vCPUs (Intel Xeon).", "r²SCAN+rVV10 single point (10 atoms, 300 k-points): 14 s on 16 vCPUs (Intel Xeon).", "Together these used 15 vCPU-minutes."]}}